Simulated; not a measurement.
{"formula": "PbHgPaBr6", "space_group": "P-31c", "property": "effective masses", "method": {"name": "r²SCAN+rVV10 without spin–orbit coupling or phonons, as the bare bands' conductivity masses, averaged over each edge's carriers at 300 K", "program": "The DFT code and BoltzTraP2 26.3.1"}, "notes": ["A carrier's mass is the harmonic mean over directions.", "The distance to the next band is the least at one k-point, among the states within 0.1 eV of the edge.", "A density-of-states mass is that of one band with both spins which would hold as many carriers.", "The moments are held in their order, which a real crystal may have lost at 300 K. Another order, even of nearly the same energy, can halve or double a heavy mass.", "Values are capped at 50 mₑ. A heavier mass is only rough, and the interpolation's noise can make it far too light.", "In reality an actinide's 5f bands are much changed by spin–orbit coupling and by correlation, which are left out, so the figures for any edge that is made of them are only a rough guide.", "Coordinates of k are in the reciprocal axes of the conventional cell.", "The remaining notes are on the crystal's structure and ground state.", "Few compounds of Pa have been made, so a missing competing phase is likelier than usual.", "A partly filled 5f shell has several states in r²SCAN, and a calculation can end in one that is up to 0.1 eV per atom above the lowest, with another gap and another ranking of the magnetic orders.", "r²SCAN puts the filled 5f levels of protactinium too high and the empty ones too low, so the real gap may be much wider than r²SCAN's, as it was by 1.5 to 2 eV in our tests of three dioxides.", "The ground state's two gaps alone don't show whether spin–orbit coupling has inverted the bands.", "With spin–orbit coupling a gap in r²SCAN+rVV10 is usually too narrow, unless the bands are inverted, so it needn't be nearer the real one than the gap without.", "r²SCAN+rVV10 can choose the wrong magnetic order, or give one to a crystal that really has none."], "caution": "Some of these results are doubtful; see the notes after them.", "values": {"electron_mass_mₑ": "over 50", "electron_masses_by_direction_mₑ": {"in the ab plane": "over 50", "along c": "over 50"}, "electron_density_of_states_mass_mₑ": 23, "effective_density_of_conduction_states_at_300_K_per_cm3": 2.8e+21, "conduction_bottom_at": "M", "distance_to_the_next_conduction_band_of_its_spin_eV": 0.0, "distance_to_the_conduction_bottom_of_the_other_spin_eV": 0.36, "hole_mass_mₑ": "over 50", "hole_masses_by_direction_mₑ": {"in the ab plane": "over 50", "along c": "over 50"}, "hole_density_of_states_mass_mₑ": 14, "effective_density_of_valence_states_at_300_K_per_cm3": 1.3e+21, "valence_top_at": "Γ", "distance_to_the_next_valence_band_of_its_spin_eV": 0.0, "distance_to_the_valence_top_of_the_other_spin_eV": 0.57}, "structure": {"cell": {"a": 7.673, "c": 14.142}, "sites": [["Pb", "2c", "1/3", "2/3", 0.25], ["Hg", "2b", 0, 0, 0], ["Pa", "2d", "2/3", "1/3", 0.25], ["Br", "12i", 0.0207, 0.3903, 0.6326]], "relaxed_in": "r²SCAN+rVV10", "starting_structure": "a calculated one from the Alexandria database"}, "ground_state": {"method": "r²SCAN+rVV10", "program": "dft", "energy_above_hull_meV_per_atom": 92, "magnetic_order": "ferromagnetic", "kind_of_order_is_decided_in_this_method": false}, "notes_on_the_results": {"notes": ["Electrons, whose edge lies at M: 92 mₑ in the ab plane and 70 along c, with a harmonic mean of 84. Their density-of-states mass, that of one band with both spins which would hold as many carriers as all their valleys do, is 22.9 mₑ. At the edge's own wavevector, the next band of its spin lies 0.02 eV higher. Among the states within 0.1 eV of the edge, that vertical distance falls to zero. The other spin's edge lies about 0.36 eV higher.", "Holes, whose edge lies at Γ: 400 mₑ in the ab plane and 230 along c, with a harmonic mean of 320. Their density-of-states mass, that of one band with both spins which would hold as many carriers as all their valleys do, is 14.0 mₑ. At the edge's own wavevector, the next band of its spin lies 0.02 eV lower. Among the states within 0.1 eV of the edge, that vertical distance falls to zero. The other spin's edge lies about 0.57 eV lower.", "HSE06 puts the conduction bottom near k = (0.67, −0.33, 0.33), so the electrons' masses may differ from these.", "The gap of these bands, 1.25 eV, is well under HSE06's, 2.75, so their edges may be other states than the real ones, or have other shapes.", "The interpolation failed our checks on a uniform k-mesh of 75 points, so these masses are from one of 600, with any finer points near the band edges.", "A check of the slopes at some points suggests that the interpolation makes the electrons about 9% too heavy.", "The remaining notes are on the crystal's structure and ground state.", "The crystal's relaxation moved far from the starting structure.", "The crystal's strongest bonds, judged by their lengths, formed layers before its relaxation, and now form a three-dimensional network.", "The ground state's moments on protactinium are the spins alone, without the orbital moments that spin–orbit coupling brings. The real moments on protactinium, and their order, may be quite different, or they may vanish.", "The magnetic order is undecided, since the lowest states are too close to rank with confidence. The spins lie 7.7 Å or more apart and hardly couple, so they would be paramagnetic at all but the lowest temperatures."], "on_the_method": {"known_error": "We have no test on magnets or on bands as narrow as its electrons' and holes', whose masses depend strongly on the functional, and whose real carriers often hop as small polarons."}}, "run_times": {"this_property": ["r²SCAN+rVV10 single point with band energies, 16 runs (18 atoms, 75 k-points, spin-polarised): from 8 s (bands at 1 k-point) to 3.2 min (bands at 320 k-points) on 16 vCPUs, summing to 22 min.", "BoltzTraP2, band interpolation and Boltzmann transport, 3 runs (18 atoms, 20 bands): from 4 s (12 irreducible k-points) to 11 s (420 irreducible k-points) on 4 vCPUs (Intel Xeon), summing to 19 s.", "Together these used 5.8 vCPU-hours."]}}